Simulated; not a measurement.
{"formula": "Co2(C10H2O8)(C10H8N2)2·2H2O", "space_group": "P-1", "property": "a calculation that gave no result", "of": {"calculation": "the peeling of one layer"}, "method": {"name": "the peeling of one layer, for the crystal as relaxed in r²SCAN+rVV10", "program": "The DFT code for the ground state"}, "notes": ["The remaining notes are on the crystal's structure and ground state.", "Without a U, the gap in r²SCAN+rVV10 of a compound with moments on an open d shell can be several times too narrow.", "r²SCAN+rVV10 can choose the wrong magnetic order, or give one to a crystal that really has none."], "caution": "Some of these results are doubtful; see the notes after them.", "structure": {"cell": {"a": 7.986, "b": 9.101, "c": 9.888, "alpha": 112.6, "beta": 101.67, "gamma": 104.07}, "sites": [["N", "2i", 0.0655, 0.3327, 0.2206], ["N", "2i", 0.3078, 0.6489, 0.1438], ["H", "2i", 0.0346, 0.5369, 0.3847], ["H", "2i", 0.1264, 0.1342, 0.0757], ["H", "2i", 0.1538, 0.7939, 0.4752], ["H", "2i", 0.2522, 0.5539, 0.6071], ["H", "2i", 0.3429, 0.1255, 0.2839], ["H", "2i", 0.3436, 0.8487, 0.8735], ["H", "2i", 0.2994, 0.8726, 0.2996], ["H", "2i", 0.3444, 0.4275, 0.0098], ["H", "2i", 0.4355, 0.5686, 0.7811], ["H", "2i", 0.4718, 0.8264, 0.0128], ["H", "2i", 0.4962, 0.1136, 0.4711], ["Co", "2i", 0.121, 0.6543, 0.9541], ["C", "2i", 0.0351, 0.1311, 0.6484], ["C", "2i", 0.0471, 0.2694, 0.7987], ["C", "2i", 0.0833, 0.8829, 0.4841], ["C", "2i", 0.1047, 0.447, 0.368], ["C", "2i", 0.1216, 0.0119, 0.632], ["C", "2i", 0.1529, 0.2207, 0.1959], ["C", "2i", 0.2269, 0.4542, 0.4929], ["C", "2i", 0.2641, 0.0208, 0.7635], ["C", "2i", 0.2758, 0.2178, 0.3151], ["C", "2i", 0.315, 0.3358, 0.4693], ["C", "2i", 0.3595, 0.7758, 0.2877], ["C", "2i", 0.3848, 0.5304, 0.1254], ["C", "2i", 0.4426, 0.3395, 0.6023], ["C", "2i", 0.4905, 0.4673, 0.7535], ["C", "2i", 0.4781, 0.7848, 0.4158], ["O", "2i", 0.0137, 0.773, 0.1084], ["O", "2i", 0.1001, 0.4193, 0.8145], ["O", "2i", 0.3127, 0.8929, 0.7351], ["O", "2i", 0.3282, 0.1552, 0.8897], ["O", "2i", 0.3435, 0.8042, 0.9524]], "relaxed_in": "r²SCAN+rVV10", "starting_structure": "a measured one from the Crystallography Open Database"}, "ground_state": {"method": "r²SCAN+rVV10", "program": "dft", "energy_above_hull_meV_per_atom": 193, "magnetic_order": "ferromagnetic", "kind_of_order_is_decided_in_this_method": false}, "notes_on_the_results": {"notes": ["Those differ slightly, which adds to the error of any difference between the runs, and can by itself fail a check.", "One of the crystal's layers was to be taken out into vacuum, but the free layer's band gap or moments differ so much from the crystal's that its magnetic electrons may have settled in another state, so the two energies aren't compared.", "The remaining notes are on the crystal's structure and ground state.", "Its volume ends 5% smaller than in the measured structure from which it began. The calculation leaves out thermal and zero-point expansion.", "The magnetic order is undecided, since the lowest states are too close to rank with confidence.", "The gap depends on the order: in r²SCAN+rVV10 and on the same k-points, another state, with opposed spins and no net moment, has a gap that is 0.06 eV wider."]}, "run_times": {"this_calculation": ["r²SCAN+rVV10 single point, 2 runs (68 atoms, spin-polarised): 24 s (36 k-points) and 40 s (6 k-points, cell with vacuum) on 16 vCPUs (AMD EPYC).", "r²SCAN+rVV10 single point (68 atoms, 6 k-points, spin-polarised, cell with vacuum): 4.3 min on 32 vCPUs (AMD EPYC).", "Together these used 2.6 vCPU-hours."]}}